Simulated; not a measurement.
{"formula": "SrLaAlO4", "space_group": "I4mm", "property": "Seebeck coefficient against doping and temperature", "of": {"carriers": "holes"}, "method": {"name": "Boltzmann equation at a constant relaxation time, on r²SCAN's bands with spin–orbit coupling", "program": "The DFT code and BoltzTraP2 26.3.1", "known_error": "In our only tests with gaps over 1 eV in r²SCAN, on three oxides and TiCoSb, whose gaps reach 2.2 eV, it fell short of all 14 measured coefficients, typically by a third."}, "notes": ["BoltzTraP2 interpolated the bands from 177 k-points that symmetry leaves distinct, and misses further points near the edges by about 1 meV.", "Each mass is that of one parabolic band with as many holes and the same conductivity or Seebeck coefficient.", "The values without an axis are for grains of all orientations side by side.", "While one sign of carrier conducts, the coefficient depends on how the relaxation time changes with energy, and not on its length. The second set of values has scattering in proportion to the density of states, which in doped crystals missed measurements by more, nearly always falling short, and sometimes had the wrong sign.", "Doping only moves the Fermi level in the static crystal's bands, which is crude at 10²¹ per cm³. Phonon drag and polarons are left out, and whether the crystal can be so doped or so heated isn't calculated.", "The remaining notes are on the crystal's structure and ground state.", "The gap in r²SCAN is typically 20 to 30% too narrow, by our tests."], "caution": "Some of these results are doubtful; see the notes after them.", "values": {"net_doping_per_cm3": [1e+18, 1e+19, 1e+20, 1e+21], "seebeck_coefficient_microvolt_per_K": {"300 K": [705, 507, 314, 141], "600 K": [795, 596, 399, 206], "900 K": [842, 644, 446, 251]}, "seebeck_coefficient_with_scattering_by_density_of_states_microvolt_per_K": {"300 K": [608, 411, 223, 96], "600 K": [728, 530, 334, 154], "900 K": [786, 587, 390, 198]}, "seebeck_coefficient_by_axis_microvolt_per_K": {"a": {"300 K": [714, 516, 323, 146], "600 K": [806, 608, 410, 218], "900 K": [858, 660, 462, 267]}, "c": {"300 K": [695, 497, 304, 136], "600 K": [781, 583, 385, 192], "900 K": [821, 622, 424, 228]}}, "conductivity_over_relaxation_time_1e18_per_ohm_m_s": {"300 K": [0.015, 0.15, 1.5, 14], "600 K": [0.013, 0.13, 1.3, 12], "900 K": [0.01, 0.1, 1.0, 10]}, "conductivity_over_relaxation_time_by_axis_1e18_per_ohm_m_s": {"a": {"300 K": [0.011, 0.11, 1.1, 11], "600 K": [0.01, 0.1, 1.0, 10], "900 K": [0.0092, 0.092, 0.91, 8.9]}, "c": {"300 K": [0.022, 0.22, 2.2, 20], "600 K": [0.017, 0.17, 1.7, 16], "900 K": [0.013, 0.13, 1.3, 12]}}, "fermi_level_below_the_valence_band_top_eV": {"300 K": [-0.14, -0.08, -0.02, 0.07], "600 K": [-0.34, -0.23, -0.1, 0.03], "900 K": [-0.58, -0.4, -0.22, -0.03]}, "conductivity_mass_in_electron_masses": {"300 K": [1.9, 1.9, 1.9, 2.0], "600 K": [2.2, 2.2, 2.2, 2.3], "900 K": [2.7, 2.7, 2.7, 2.8]}, "seebeck_mass_in_electron_masses": {"300 K": [5.1, 5.2, 5.3, 5.6], "600 K": [5.2, 5.2, 5.2, 5.1], "900 K": [5.0, 5.0, 5.0, 4.9]}, "highest_power_factor_over_relaxation_time_1e10_W_per_m_K2_s": {"300 K": 28, "600 K": 52, "900 K": 63}, "doping_at_that_power_factor_per_cm3": {"300 K": 9e+20, "600 K": 1e+21, "900 K": 1e+21}, "seebeck_coefficient_at_that_power_factor_microvolt_per_K": {"300 K": 147, "600 K": 206, "900 K": 251}, "gap_of_these_bands_eV": 3.51}, "structure": {"cell": {"a": 3.766, "c": 12.512}, "sites": [["Sr", "2a", 0, 0, 0], ["La", "2a", 0, 0, 0.2838], ["Al", "2a", 0, 0, 0.6365], ["O", "2a", 0, 0, 0.4795], ["O", "2a", 0, 0, 0.8028], ["O", "4b", 0, 0.5, 0.1461]], "relaxed_in": "r²SCAN", "starting_structure": "a calculated one from the Materials Project"}, "ground_state": {"method": "r²SCAN", "program": "dft", "energy_above_hull_meV_per_atom": 5, "magnetic_order": "none"}, "notes_on_the_results": {"notes": ["The bands have a gap of 3.51 eV, against a gap of 3.53 eV without spin–orbit coupling. r²SCAN puts empty f bands too low and filled ones too high, so these results would be unreliable if the narrow f bands of La lay near a band edge, which this calculation doesn't tell.", "Within 0.3 eV of their top, the valence bands have maxima at a point near k = (0.25, 0, 0.01) (4 valleys, in one spin–orbit branch), at a point near k = (0.24, 0, 0) (4 valleys, in one spin–orbit branch, 0.05 eV lower), at the zone-boundary point k = (0.5, 0.5, 0) (one valley, 0.05 eV lower), at the zone-boundary point k = (0, 0, 1) (one valley, 0.18 eV lower) and further off at other points. Here k is in the reciprocal axes of the conventional cell. Valleys with a barrier of under 15 meV between them count as one. Where the coupling parts the spins, a valley that is named for a point may lie beside it.", "The highest power factor is sought among the dopings of 10¹⁷ to 10²¹ per cm³ that give the coefficient the carriers' own sign, and leave the Fermi level within 0.5 eV of the gap. At 600 and 900 K it is still rising at one of those limits.", "The remaining notes are on the crystal's structure and ground state.", "The crystal lies 5 meV per atom above another structure of this formula, one from our own calculations in space group C2/m."]}, "run_times": {"this_property": ["r²SCAN+SOC single point with band energies, 2 runs (7 atoms, 100 k-points): 13 s (bands at 19 k-points) and 23 s (bands at 48 k-points) on 4 vCPUs.", "r²SCAN+SOC single point with band energies (7 atoms, 100 k-points, bands at 150 k-points): 12 s on 16 vCPUs (AMD EPYC).", "BoltzTraP2, band interpolation and Boltzmann transport (7 atoms, 14 bands, 177 irreducible k-points): 9 s on 4 vCPUs (AMD EPYC).", "BoltzTraP2, band interpolation and search for valleys (7 atoms, 14 bands, 177 irreducible k-points): 5 s on 4 vCPUs (AMD EPYC).", "Together these used 6.5 vCPU-minutes."]}}